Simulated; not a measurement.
{"formula": "Ca3Ag5F12", "space_group": "P-62m", "property": "Bader charges", "method": {"name": "r²SCAN, with Bader's analysis of the density", "program": "our DFT code", "known_error": "In our tests on over 100 crystals, our DFT code's and VASP's mean charges of an element differed by 0.01 e in the median, and by about 0.3 e at most, in perchlorates, where our DFT code's match a calculation with all the electrons."}, "notes": ["Sites are numbered by element in the order of the structure's list, and are given only where an element's atoms differ by 0.05 e or more.", "A Bader charge is not an oxidation state: in a salt it's usually smaller, and in an alloy it also counts how the atoms share the space.", "Our own script averages the atoms' charges, and gives any maximum of the density on a bond between two like atoms of a non-metal or metalloid to those atoms.", "Electrons between the atoms, as in an electride, count as an atom's unless the density has a maximum there.", "The remaining notes are on the crystal's structure and ground state.", "Without a U, r²SCAN can turn an insulating oxide or halide with moments into a metal.", "r²SCAN can give a metal moments that are too large, or that the real one lacks, and can choose the wrong order."], "caution": "The crystal's structure or ground state is in some doubt; see the notes after the results.", "structure": {"cell": {"a": 9.497, "c": 3.675}, "sites": [["Ag", "2c", "1/3", "2/3", 0], ["Ag", "3f", 0.2715, 0, 0], ["Ca", "3g", 0.6398, 0, 0.5], ["F", "3f", 0.5163, 0, 0], ["F", "3f", 0.8039, 0, 0], ["F", "6k", 0.1906, 0.4571, 0.5]], "relaxed_in": "r²SCAN", "starting_structure": "a calculated one from the Alexandria database"}, "values": {"mean_charges_e": {"Ag": 0.88, "Ca": 1.67, "F": -0.79}, "charges_of_unlike_sites_e": {"Ag1": 0.81, "Ag2": 0.93}, "mean_basin_volumes_Å3": {"Ag": 17.8, "Ca": 11.4, "F": 13.3}}, "ground_state": {"method": "r²SCAN", "program": "our DFT code", "energy_above_hull_meV_per_atom": 91, "magnetic_order": "ferromagnetic", "kind_of_order_is_decided_in_this_method": false}, "notes_on_the_results": {"notes": ["The remaining notes are on the crystal's structure and ground state.", "The magnetic order is undecided, since the lowest states are too close to rank with confidence."]}, "run_times": {"this_property": ["Our DFT code, r²SCAN single point with Bader charges (20 atoms, 648 k-points, spin-polarised): 94 s on 16 vCPUs (AMD EPYC)."]}}